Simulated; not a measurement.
{"title": "The residual resistivity of Al3Ti (D022) with Al on sites of Ti, 3.1 for each 100 of all its sites, which is 12% of its Ti sites", "composition, at.%": {"Ti": 21.9, "Al": 78.1}, "the perfect crystal": "Al3Ti (D022), I4/mmm (139)", "series": ["The residual resistivity of Al3Ti (D022) with Al on sites of Ti", "The residual resistivity of Al3Ti (D022) with defects, about 3 for each 100 of all the crystal's sites", "The residual resistivity of aluminides with Al on sites of the other element, about 3 for each 100 of all the crystal's sites"], "method": "The Kubo–Greenwood formula, summed by our own script on the levels and velocities of plane-wave PAW DFT in VASP 6.6.1, in r²SCAN, PBEsol and LDA, all on structures that PBEsol relaxed at 400 eV on 2×2×2 k-points. Each method has one self-consistent run on each cell, on 8 other inequivalent k-points, at 400 eV, with a Gaussian smearing of 0.1 eV and the PBE PAW datasets Al and Ti_pv. The runs have no spin, and no moments were tried. A periodic cell conducts perfectly by itself, so each one's conductivity, as a mean over directions, was summed with an added scattering rate η of 0.1 to 0.5 eV (a Lorentzian's half width), and fitted to 1/(ρ + aη) + cη. The result is the cells' mean ρ, and the extrapolation is our own. The atoms are at rest, so it leaves out phonons, as well as grain boundaries, surfaces, spin–orbit coupling and localisation beyond the cell.", "structures found by": "Three supercells of different shapes each had 48 Ti and 144 Al sites. In each, 6 random Ti atoms were replaced by Al. Each cell was shaken and relaxed on the learned potential PET-MAD, and PBEsol then relaxed its atoms and its cell. The disorder is frozen in, and wasn't annealed. We didn't calculate whether the crystal would hold so much, or would hold it in this form, so a real film may instead have other defects, clusters or a second phase.", "our tests": "We compared about 680 of our results with about 3 defects for each 100 sites, in PBEsol, with the dilute limit by another method and program, which they needn't match exactly. In hosts with ample carriers, about 530 defects with no spin gave a median of 0.99 times that limit, with four fifths between 0.78 and 1.22 times, and all between 0.3 and 2.5. Another 70 weak scatterers, whose limit is under 5 µΩ·cm, gave 0.8 to 2.3 times, and 34 that were run with spin 0.2 to 1.9. In semimetals and other hosts with few carriers, 46 gave 0.1 to 3.3 times. That leaves out the cases that we call unresolved and ten whose guests lay in another place, and no larger amount was compared. The functionals share these errors, so their spread is no bound on them.", "lab check": "This method narrowly passed its lab check on crystals. r²SCAN (or PBEsol, for three with moments) was off by a factor of 1.32 on average, where our limit for passing is 1.35, against the measured residual resistivities of 21 crystals with 2 to 26% of vacancies or solutes. It gave 0.6 to 1.3 times the measured value, but 3.5 times for one nitride whose perfect crystal is unstable. It put in the right order all ten pairs that differ only in amount, and whose measured values differ by over 20%. None had interstitials or exchanged atoms, and none was of NiAl, TiN, Ru, Mo, Rh or Ir.", "results": {"r²SCAN": {"the residual resistivity, in µΩ·cm": 78.6, "the same from each cell alone, µΩ·cm": [72.1, 88.2, 75.3], "the same from η of 0.2 to 0.6 eV, µΩ·cm": 87.1, "the same for the perfect crystal, which should give zero, µΩ·cm": 2.1, "states at the Fermi level, per eV and atom": 0.42, "the perfect crystal's states there": 0.4}, "PBEsol": {"the residual resistivity, in µΩ·cm": 80.8, "the same from each cell alone, µΩ·cm": [73.8, 91.0, 77.4], "the same from η of 0.2 to 0.6 eV, µΩ·cm": 90.3, "the same for the perfect crystal, which should give zero, µΩ·cm": 2.6, "states at the Fermi level, per eV and atom": 0.44, "the perfect crystal's states there": 0.42}, "LDA": {"the residual resistivity, in µΩ·cm": 82.8, "the same from each cell alone, µΩ·cm": [75.7, 93.5, 79.3], "the same from η of 0.2 to 0.6 eV, µΩ·cm": 92.6, "the same for the perfect crystal, which should give zero, µΩ·cm": 2.7, "states at the Fermi level, per eV and atom": 0.45, "the perfect crystal's states there": 0.43}}, "the methods' range, as % of their mean": 5, "the resistivity over the number of defects for each 100 of all the sites, µΩ·cm": {"r²SCAN": 25, "PBEsol": 26, "LDA": 26}, "each element's rough share of the states at the Fermi level within the atoms' spheres, in r²SCAN, %": {"Ti": 84, "Al": 16}, "the relaxed cells, in PBEsol": {"density, g/cm³": 3.34, "the perfect crystal's density, g/cm³": 3.43, "swelling over the perfect crystal with as many sites, % by volume (unsure by 0.5 points or more)": 0.6, "the largest principal strain of any cell against the perfect crystal, at equal volumes, % (unsure by up to 2 points)": 1.4, "rms move of the atoms from their sites, Å": 0.05, "shortest and typical distance from an atom of the first element to the nearest of the second, Å": {"Ti–Ti": [3.76, 3.82], "Ti–Al": [2.67, 2.7], "Al–Al": [2.68, 2.7]}}, "the first cell": {"vectors, Å": [[-7.714, 7.702, -8.452], [3.862, 11.545, 8.44], [11.565, 3.856, -8.442]], "atoms, Å": [["Al", 3.86, 11.55, -12.68], ["Al", 11.55, 5.76, -6.34], ["Al", -5.8, 7.71, -6.36], ["Al", 1.92, 21.16, -4.23], ["Al", -1.94, 9.61, -8.5], ["Al", 5.77, 3.84, -2.11], ["Al", 0.07, 9.57, -10.56], ["Al", -3.86, 7.7, -4.23], ["Al", -3.85, 9.6, -6.37], ["Al", -1.94, 7.69, -6.36], ["Al", 9.62, 9.64, -8.44], ["Al", -1.93, 7.7, -2.11], ["Al", -0.01, 5.78, -2.1], ["Al", -0.02, 7.71, -4.22], ["Al", 0.01, 9.57, -6.34], ["Al", 1.94, 7.72, -6.32], ["Al", 1.99, 9.57, -8.43], ["Al", 2.01, 11.54, -10.56], ["Al", 3.88, 9.61, -10.54], ["Al", 3.82, 15.37, -12.67], ["Al", 11.51, 9.62, -6.34], ["Al", -5.8, 11.49, -6.37], ["Al", 1.91, 5.76, 0.04], ["Al", 1.86, 7.73, -2.11], ["Al", 3.8, 5.76, -2.11], ["Al", 3.85, 7.73, -4.18], ["Al", 3.87, 9.62, -6.32], ["Al", 5.79, 7.74, -6.31], ["Al", 5.8, 9.63, -8.43], ["Al", 5.78, 11.56, -10.56], ["Al", 7.69, 9.64, -10.56], ["Al", -3.84, 11.52, -4.26], ["Al", -3.83, 13.44, -6.39], ["Al", -1.95, 11.53, -6.37], ["Al", 5.79, 5.74, -4.21], ["Al", 5.79, 5.78, -0.06], ["Al", 5.81, 7.76, -2.12], ["Al", 0.07, 13.5, -10.56], ["Al", 7.73, 7.72, -4.21], ["Al", 7.72, 9.64, -6.32], ["Al", 9.63, 7.7, -6.32], ["Al", 1.99, 13.52, -8.44], ["Al", 9.66, 7.72, -2.12], ["Al", 3.86, 13.49, -10.56], ["Al", 9.63, 13.5, -8.46], ["Al", -1.93, 11.55, -2.15], ["Al", -0.01, 9.65, -2.11], ["Al", 0.09, 11.53, -8.45], ["Al", 0.0, 11.56, -4.27], ["Al", 0.02, 13.51, -6.37], ["Al", 2.0, 11.56, -6.33], ["Al", 11.53, 11.59, -4.22], ["Al", -0.04, 9.64, 2.11], ["Al", 1.88, 7.74, 2.1], ["Al", 1.88, 9.67, 0.0], ["Al", 1.9, 11.58, -2.11], ["Al", 3.84, 9.71, -2.11], ["Al", 3.87, 11.58, -4.22], ["Al", 3.88, 13.5, -6.35], ["Al", 5.79, 11.56, -6.33], ["Al", 5.79, 13.48, -8.45], ["Al", 5.79, 15.37, -10.58], ["Al", 7.72, 13.48, -10.58], ["Al", 13.46, 9.6, -4.24], ["Al", 5.79, 17.34, -8.48], ["Al", 13.49, 11.6, -2.12], ["Al", -3.81, 13.48, -2.15], ["Al", 3.84, 7.76, -0.02], ["Al", 3.87, 7.69, 4.16], ["Al", 3.86, 9.67, 2.11], ["Al", 5.83, 7.71, 2.07], ["Al", 5.82, 9.68, -0.02], ["Al", 5.8, 11.58, -2.09], ["Al", 7.74, 9.65, -2.1], ["Al", 7.71, 11.57, -4.22], ["Al", 7.7, 13.48, -6.34], ["Al", 9.62, 11.57, -6.33], ["Al", 0.0, 15.4, -4.24], ["Al", 0.01, 17.32, -6.35], ["Al", 1.95, 15.41, -6.36], ["Al", 1.94, 17.33, -8.45], ["Al", 9.64, 11.58, -2.1], ["Al", 11.53, 9.64, -2.11], ["Al", -1.94, 13.48, -0.02], ["Al", -1.92, 15.39, -2.15], ["Al", -0.01, 13.49, -2.13], ["Al", 11.54, 15.38, -4.22], ["Al", -0.06, 13.48, 2.1], ["Al", 1.9, 11.52, 2.1], ["Al", 1.92, 13.49, 0.02], ["Al", 1.93, 15.39, -2.12], ["Al", 3.85, 13.48, -2.1], ["Al", 3.87, 15.39, -4.22], ["Al", 3.89, 17.32, -6.34], ["Al", 5.8, 15.41, -6.34], ["Al", 5.79, 21.17, -8.45], ["Al", 13.49, 15.35, -2.11], ["Al", -3.84, 17.3, -2.15], ["Al", 3.87, 11.52, 4.22], ["Al", 3.89, 13.47, 2.11], ["Al", 5.79, 11.53, 2.11], ["Al", 5.79, 13.48, 0.0], ["Al", 5.79, 15.39, -2.09], ["Al", 7.72, 13.49, -2.09], ["Al", 7.72, 15.4, -4.22], ["Al", 7.72, 17.33, -6.34], ["Al", 9.61, 15.41, -6.34], ["Al", -1.93, 17.32, -0.02], ["Al", -1.94, 19.21, -2.15], ["Al", 0.0, 17.3, -2.14], ["Al", -0.03, 19.21, -4.24], ["Al", 7.66, 13.47, 2.13], ["Al", 1.94, 19.2, -6.34], ["Al", 9.66, 13.47, 0.04], ["Al", 9.63, 15.39, -2.1], ["Al", 11.54, 13.48, -2.11], ["Al", 3.89, 19.22, -4.22], ["Al", 3.94, 21.16, -6.33], ["Al", 5.81, 19.23, -6.34], ["Al", 7.66, 7.74, -12.67], ["Al", -3.88, 5.79, -6.35], ["Al", 1.92, 15.46, 2.1], ["Al", 1.92, 17.32, -0.02], ["Al", 1.92, 19.19, -2.13], ["Al", 3.87, 17.31, -2.12], ["Al", 1.9, 13.49, 4.22], ["Al", 9.64, 5.77, -8.47], ["Al", -1.94, 3.89, -2.1], ["Al", 0.03, 1.91, -2.11], ["Al", 0.01, 3.89, -4.22], ["Al", 0.0, 5.8, -6.33], ["Al", 5.76, 15.42, 2.13], ["Al", 5.79, 17.32, 0.0], ["Al", 1.96, 7.67, -10.54], ["Al", 7.74, 17.31, -2.09], ["Al", 7.72, 19.24, -4.22], ["Al", 7.7, 21.18, -6.35], ["Al", 9.62, 19.26, -6.34], ["Al", -5.8, 9.61, -8.46], ["Al", 1.89, 3.86, -2.11], ["Al", 3.78, 1.91, -2.12], ["Al", 3.77, 3.85, -4.2], ["Al", 3.81, 5.79, -6.3], ["Al", 5.8, 3.85, -6.32], ["Al", 5.79, 5.78, -8.4], ["Al", 5.78, 7.71, -10.55], ["Al", 11.52, 17.32, -2.09], ["Al", 0.07, 11.53, -12.62], ["Al", 7.78, 5.77, -6.31], ["Al", 1.94, 11.55, -14.77], ["Ti", 3.84, 11.54, 8.41], ["Ti", -3.86, 7.69, -8.5], ["Ti", -1.95, 5.79, -4.22], ["Ti", -0.01, 7.7, -8.48], ["Ti", 1.97, 9.61, -12.64], ["Ti", -0.02, 3.84, 0.0], ["Ti", 1.9, 5.83, -4.19], ["Ti", 3.9, 7.67, -8.4], ["Ti", 5.77, 9.64, -12.68], ["Ti", 3.84, 3.83, -0.04], ["Ti", 7.71, 7.68, -8.43], ["Ti", 1.94, 13.46, -12.65], ["Ti", -1.91, 9.62, -4.27], ["Ti", -0.02, 7.7, 0.03], ["Ti", 1.92, 9.64, -4.22], ["Ti", 3.88, 11.55, -8.43], ["Ti", 5.78, 13.46, -12.68], ["Ti", 5.78, 9.66, -4.19], ["Ti", 7.71, 11.56, -8.45], ["Ti", 7.73, 7.72, -0.04], ["Ti", 9.64, 9.65, -4.22], ["Ti", -1.91, 13.47, -4.32], ["Ti", -0.02, 11.59, 0.0], ["Ti", 1.93, 13.47, -4.25], ["Ti", 3.91, 15.44, -8.47], ["Ti", 1.93, 9.61, 4.19], ["Ti", 3.83, 11.59, 0.02], ["Ti", 5.8, 13.49, -4.21], ["Ti", 7.7, 15.42, -8.49], ["Ti", 5.78, 9.59, 4.18], ["Ti", 7.75, 11.59, 0.03], ["Ti", 9.61, 13.49, -4.21], ["Ti", 3.87, 19.25, -8.45], ["Ti", 0.0, 15.39, 0.01], ["Ti", 1.94, 17.29, -4.24], ["Ti", 3.84, 15.39, 0.02], ["Ti", 5.81, 17.3, -4.22], ["Ti", 7.7, 19.24, -8.5], ["Ti", 5.75, 13.45, 4.22], ["Ti", 7.75, 15.4, 0.08], ["Ti", 9.62, 17.32, -4.21], ["Ti", 11.57, 15.4, 0.04]]}, "run_times": ["relaxations with the learned potential PET-MAD, and not DFT, 4 runs (192 atoms): 23 to 30 s each on 4 vCPUs (Intel Xeon).", "PBEsol relaxation, in VASP, 4 runs (192 atoms): 343 to 910 s each on 32 vCPUs (AMD EPYC).", "r²SCAN single point with optical matrix elements, in VASP, 6 runs (192 atoms): 886 to 2,274 s each on 32 vCPUs (AMD EPYC).", "PBEsol single point with optical matrix elements, in VASP, 6 runs (192 atoms): 822 to 1,314 s each on 32 vCPUs (AMD EPYC).", "LDA single point with optical matrix elements, in VASP, 6 runs (192 atoms): 709 to 1,522 s each on 32 vCPUs (AMD EPYC, Intel Xeon)."]}